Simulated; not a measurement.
{"formula": "YMg6Ag4", "space_group": "P-6m2", "property": "orbital make-up of the electronic states", "method": {"name": "r²SCAN, with Löwdin's projections of the states", "program": "our DFT code", "known_error": "In our tests on 61 crystals, our DFT code and VASP agreed within 0.05 eV on a centre and 1 point on a share nine times in ten, but another choice of orbitals often changes a share by 10 to 60% of itself, and typically moves a centre by 0.1 eV, or by 0.3 for an early metal's d and 0.7 for a metal's p."}, "notes": ["Our DFT code projects the states on free atoms' orbitals, made orthogonal by Löwdin's method, and our own script averages over energy, so counts and shares are approximate.", "A shell's centre is the mean energy of the middle 80% of its filled states, over all its element's atoms, and its marks are the means around their 10% and 90% points. Its count includes its share of the bonds, so a formally empty shell has one too.", "Energies are from the Fermi level, and states are counted down to −12 eV, or −17 for Y 4d. A shell may have gaps between its marks, so its centre is a mean and needn't be a level. Weight in a distant band can pull a mark far out, and the centre too.", "Densities of states are of both spins, and are converged to about 5%, except beside narrow peaks and in dips. Those at the Fermi level are averaged over about 0.1 eV, so beside a steep edge they take in its tail.", "The d shell of Y is wide enough to take in part of the neighbours' states, so its weight in the filled states and at the Fermi level can be too high."], "caution": "Some of these results are doubtful; see the notes after them.", "structure": {"cell": {"a": 7.866, "c": 4.284}, "sites": [["Y", "1a", 0, 0, 0], ["Mg", "3j", 0.5333, 0.4667, 0], ["Mg", "3k", 0.1986, 0.8014, 0.5], ["Ag", "1c", "1/3", "2/3", 0], ["Ag", "3k", 0.7995, 0.2005, 0.5]], "relaxed_in": "r²SCAN", "starting_structure": "a calculated one from the Alexandria database"}, "values": {"filled_shells": {"Y 4d": {"electrons_per_atom": 2.4, "centre_eV": -1.28, "lower_mark_eV": -4.2, "upper_mark_eV": -0.1}, "Ag 4d": {"electrons_per_atom": 9.9, "centre_eV": -5.37, "lower_mark_eV": -5.9, "upper_mark_eV": -4.8}}, "states_at_the_fermi_level_per_eV_per_atom": 0.49, "mean_states_per_eV_per_atom_in_ranges_from_the_fermi_level": {"−1.5 to 0 eV": 0.4, "−0.3 to 0 eV": 0.54, "0 to 0.3 eV": 0.41, "0 to 1.5 eV": 0.36}, "shares_at_the_fermi_level_percent": {"Y 4d": 33, "Ag 4d": 3, "the rest": 64}, "states_at_the_fermi_level_per_eV_per_atom_of_its_element": {"Y 4d": 1.76, "Ag 4d": 0.035}}, "ground_state": {"method": "r²SCAN", "program": "our DFT code", "energy_above_hull_meV_per_atom": 49, "magnetic_order": "none"}, "notes_on_the_results": {"notes": ["Within 1.5 eV of the Fermi level the density of states, per eV and atom and averaged over about 0.1 eV, is highest (0.56) at −0.20 eV. It stays above half of that from −1.48 to +0.88 eV. Within 1.5 eV of the Fermi level it is lowest (0.27) at +0.95 eV.", "The rest of the states lies in shells that aren't named, such as most elements' outer s, or in no orbital, as between the atoms. At the Fermi level it is so large that the named shells are a poor description. Most metals' empty p shells aren't projected on, so their neighbours' counts and shares take in part of that weight.", "The remaining notes are on the crystal's structure and ground state.", "The crystal's relaxation moved far from the starting structure."]}, "run_times": {"this_property": ["Our DFT code, r²SCAN single point with density of states (11 atoms, 200 k-points, 1,500-point k-mesh for the density of states): 49 s on 16 vCPUs (Intel Xeon)."]}}